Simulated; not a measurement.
{"formula": "NaZn(BH4)3", "space_group": "P2_1/c", "property": "band gap under pressure", "method": {"name": "r²SCAN, from cells of slightly less and more volume with the shape and atoms relaxed, at 0 K", "program": "dft", "known_error": "In our tests of r²SCAN on nine mostly stiff crystals without moments, the gap's dE/d ln V was on average 1.0 eV from the measured one and its dE/dP 7 meV per GPa, though a soft crystal's error per GPa can be many times that."}, "notes": ["The remaining notes are on the crystal's structure and ground state.", "The gap in r²SCAN is typically 20 to 30% too narrow, by our tests."], "caution": "Some of these results are doubtful; see the notes after them.", "structure": {"cell": {"a": 9.332, "b": 4.395, "c": 16.12, "beta": 101.73}, "sites": [["Na", "4e", 0.202, 0.1287, 0.3474], ["Zn", "4e", 0.2673, 0.744, 0.5974], ["B", "4e", 0.1536, -0.2956, 0.2045], ["B", "4e", 0.1755, 0.6239, 0.4638], ["B", "4e", 0.499, 0.8559, 0.6253], ["H", "4e", -0.0374, 0.2877, 0.2823], ["H", "4e", 0.2125, 0.5547, 0.6868], ["H", "4e", 0.0588, -0.0238, 0.9295], ["H", "4e", 0.2346, 0.5907, 0.2643], ["H", "4e", 0.13, -0.0221, 0.6446], ["H", "4e", 0.1517, 0.8787, 0.4916], ["H", "4e", 0.2673, 0.6456, 0.4211], ["H", "4e", 0.2241, 0.0622, 0.0216], ["H", "4e", 0.3989, 0.4509, 0.1038], ["H", "4e", 0.4359, 0.0641, 0.306], ["H", "4e", 0.4366, 0.1522, 0.4322], ["H", "4e", 0.4536, -0.0935, 0.1341]], "relaxed_in": "r²SCAN", "starting_structure": "a calculated one from the Materials Project"}, "values": {"gap_slope_with_pressure_meV_per_GPa": -76.0, "gap_slope_with_log_volume_eV": 0.78, "least_direct_gap_slope_with_log_volume_eV": 0.52, "hydrostatic_bulk_modulus_GPa": 10.3}, "ground_state": {"method": "r²SCAN", "program": "dft", "energy_above_hull_meV_per_atom": 15, "band_gap_eV": 6.23, "magnetic_order": "none"}, "notes_on_the_results": {"notes": ["With 2% less and more volume (steps of 0.02 in ln V), and the shape and atoms relaxed, the pressure changes by +0.22 and −0.19 GPa, which is a bulk modulus of 10.3 GPa. Each 1% of volume changes a by 0.32%, b by 0.38% and c by 0.26%, and the angles too.", "The r²SCAN gap changes by −14 meV when squeezed and by +17 meV when stretched, so dE/d ln V is 0.78 eV and dE/dP is −76.0 meV per GPa.", "The least direct gap changes by −9 meV when squeezed and by +12 meV when stretched, so its dE/d ln V is 0.52 eV and its dE/dP is −50.3 meV per GPa.", "Its elastic constants didn't settle whether the structure is mechanically stable, and these results are for it with its symmetry kept.", "A slope of under 1 eV in the volume is within the method's error, so even its sign is unsure.", "The remaining notes are on the crystal's structure and ground state.", "The crystal's relaxation moved far from the starting structure."]}, "run_times": {"this_property": ["r²SCAN relaxation in a fixed cell, 9 runs (68 atoms, 70 k-points): from 29 s (3 steps) to 53 s (6 steps) on 16 vCPUs (AMD EPYC), summing to 6.1 min.", "r²SCAN single point with band energies, 3 runs (68 atoms): from 16 s (16 k-points, bands at 48 k-points) to 20 s (16 k-points, bands at 47 k-points) on 16 vCPUs (AMD EPYC), summing to 55 s.", "Together these used 1.9 vCPU-hours."]}}